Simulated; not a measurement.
{"formula": "B6P", "space_group": "R-3m", "property": "point defect", "of": {"defect": "Ge on P's site"}, "method": {"name": "HSE06 supercell at one k-point, with the atoms held where r²SCAN left them after a search in PBEsol, and corrected for its size", "program": "VASP 6.6.1, with our DFT code for the band gap and the permittivities, our DFT code for the step to the valence-band top, and pydefect 0.10.1 for the correction", "known_error": "Only two deep acceptors' levels were checked, which were 0.06 and 0.13 eV deeper than measured. Any check of this hybrid's levels against measurement, here or in the notes, used r²SCAN's step from the supercell's highest filled level to the valence-band top. None was repeated with the hybrid's own step, which is used here. That step is calculated in our DFT code, and is taken to be the same in VASP."}, "notes": ["Charges from +1 to −1 were calculated, in a supercell of 112 atoms whose images lie 10.5 Å apart. There, at one mean-value k-point, away from Γ, VASP relaxed eight defect structures with PBEsol, and then, with r²SCAN, the best at each charge that the defect held. A relaxation stops, often at its first step in the second functional, once it is predicted to gain under 4 meV more in the first or 8 meV in the second, and that gain is counted. One that runs out of steps may have up to 50 meV left. The size correction (after Kumagai and Oba) uses a static permittivity of 7.5 to 7.7 by axis.", "Only the nearest neighbours are listed, so longer bonds may be left out.", "The remaining notes are on the crystal's structure and ground state.", "The gap in r²SCAN is typically 20 to 30% too narrow, by our tests."], "caution": "Some of these results are doubtful; see the notes after them.", "values": {"host_band_gap_eV": 3.22, "stable_charges": [0, -1], "transition_levels": [{"charges": "0/-1", "above_valence_band_eV": 0.66, "below_conduction_band_eV": 2.55}]}, "structure": {"cell": {"a": 5.98, "c": 11.829}, "sites": [["B", "18h", 0.1046, 0.8954, 0.3826], ["B", "18h", 0.1555, 0.8445, 0.5284], ["P", "6c", 0, 0, 0.0949]], "relaxed_in": "r²SCAN", "starting_structure": "a calculated one from the Materials Project"}, "ground_state": {"method": "r²SCAN", "program": "our DFT code", "energy_above_hull_meV_per_atom": 0, "magnetic_order": "none"}, "notes_on_the_results": {"notes": ["VASP then ran HSE06 on two of the defect's structures and on the perfect cell, with the atoms held. Those are the states that were stable in r²SCAN or might become so, and the hybrid hasn't tested any other charge. The valence-band top is the perfect cell's highest level, moved by HSE06's own step from its k-point to the true top, and the gap of 3.2 eV is HSE06's by our DFT code. The step from the perfect cell's highest filled level to the valence-band top is 0.47 eV, by two HSE06 runs in our DFT code on r²SCAN's structures: the perfect supercell at its one k-point, and the crystal's own cell on a k-mesh. Having only one k-point shifts that level, usually downwards through the exact exchange, and counting the step from it cancels that error.", "As the Fermi level rises through the gap, the defect's charge goes from 0 to −1. (0/−1) lies 0.66 eV above the valence-band top and 2.55 eV below the conduction-band bottom. No positive state was found to be stable in the gap.", "Counting from the valence-band top, the study from r²SCAN's energies, in the same gap, has (0/−1) at 0.87 eV.", "At a charge of −1, it has 3 B at 1.96 Å and 1 P at 2.31 Å, where P had 3 B at 1.91 Å and 1 P at 2.24 Å. At a charge of 0, with one unpaired electron and 59% of the atoms' spin on one Ge and two B, it has 3 B at 1.95 to 2.03 Å and 1 P at 2.29 Å, where P had 3 B at 1.91 Å and 1 P at 2.24 Å.", "HSE06 often makes so wide a gap too narrow, by a few tenths of an eV or, in the widest, by over 2 eV, so levels may lie further from one edge or both than is given, and one just inside the true gap may be missed."]}, "run_times": {"this_property": ["Our DFT code, r²SCAN single point (14 atoms, 80 k-points): 5 s on 4 vCPUs (Intel Xeon 6975P-C).", "Our DFT code, HSE06 single point with band energies (14 atoms, 80 k-points, bands at 4 k-points): 27 s on 16 vCPUs (AMD EPYC).", "Our DFT code, r²SCAN single point with band energies (14 atoms, 175 k-points, bands at 4 k-points): 13 s on 4 vCPUs (AMD EPYC 7571).", "Our DFT code, r²SCAN DFPT Γ-point phonons, permittivity and Born charges with their ground state (14 atoms, 5×5×5 k-mesh, further k-points of its own for the field's response): 17 s on 16 vCPUs (AMD EPYC).", "pydefect, finite-size charge corrections, 9 runs: 2 to 3 s each on 4 vCPUs (AMD EPYC), summing to 21 s.", "Our DFT code, HSE06 single point of the perfect supercell for the step to the valence-band top (112 atoms, 1 k-point): 18 s on 16 vCPUs (Intel Xeon).", "Our DFT code, HSE06 single point with band edges for the step to the valence-band top (14 atoms, 216 k-points): 16 s on 16 vCPUs (Intel Xeon).", "Its runs, timed or not, include those on the perfect crystal, and the semilocal search for the defect's structures."]}}